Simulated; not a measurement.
{"formula": "Ce2PuSb2N2", "space_group": "C2/m", "property": "Bader charges", "method": {"name": "r²SCAN, with Bader's analysis of the density", "program": "our DFT code", "known_error": "In our tests on over 100 crystals, our DFT code's and VASP's mean charges of an element differed by 0.01 e in the median, and by about 0.3 e at most, in perchlorates, where our DFT code's match a calculation with all the electrons."}, "notes": ["A Bader charge is not an oxidation state: in a salt it's usually smaller, and in an alloy it also counts how the atoms share the space.", "Our own script averages the atoms' charges, and gives any maximum of the density on a bond between two like atoms of a non-metal or metalloid to those atoms.", "The values leave out spin–orbit coupling.", "The remaining notes are on the crystal's structure and ground state.", "r²SCAN leaves the 4f electron of trivalent Ce at the Fermi level, which can make an insulator a metal. A partly filled 4f shell has several states in r²SCAN, and a calculation can end in one that is up to 0.1 eV per atom above the lowest.", "A partly filled 5f shell has several states in r²SCAN, and a calculation can end in one that is up to 0.1 eV per atom above the lowest, with another gap and another ranking of the magnetic orders.", "r²SCAN puts the filled 5f levels of plutonium too high and the empty ones too low, so the real gap may be much wider than r²SCAN's.", "r²SCAN can choose the wrong magnetic order, or give one to a crystal that really has none."], "caution": "The crystal's structure or ground state is in some doubt; see the notes after the results.", "values": {"mean_charges_e": {"Ce": 1.83, "Pu": 1.55, "Sb": -1.09, "N": -1.52}, "mean_basin_volumes_Å3": {"Ce": 19.8, "Pu": 20.3, "Sb": 36.6, "N": 14.1}}, "structure": {"cell": {"a": 12.482, "b": 4.068, "c": 7.3, "beta": 119.51}, "sites": [["Ce", "4i", 0.2035, 0, 0.7718], ["Pu", "2a", 0, 0, 0], ["Sb", "4i", 0.4427, 0, 0.6464], ["N", "4i", 0.1998, 0, 0.0794]], "relaxed_in": "r²SCAN", "starting_structure": "a calculated one from the Alexandria database"}, "ground_state": {"method": "r²SCAN", "program": "our DFT code", "energy_above_hull_meV_per_atom": 16, "magnetic_order": "antiferromagnetic"}, "notes_on_the_results": {"notes": ["The remaining notes are on the crystal's structure and ground state.", "The ground state's moments on plutonium are the spins alone, without the orbital moments that spin–orbit coupling brings. The real moments on plutonium, and their order, may be quite different, or they may vanish."]}, "run_times": {"this_property": ["Our DFT code, r²SCAN single point with Bader charges (14 atoms, 144 k-points, spin-polarised): 47 s on 16 vCPUs (Intel Xeon)."]}}